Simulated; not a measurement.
{"formula": "TiFeAl", "space_group": "Cmcm", "property": "relaxed structure and formation energy", "method": {"name": "r²SCAN", "program": "our DFT code", "known_error": "On magnetic metals in our tests, it missed measured formation enthalpies by 0.08 eV per atom and volumes by 2% on average. Its competing phases and elements may have used any of our builds. Put on one zero, their energies agreed within 0.13 meV per atom in nine of ten, but about one magnetic run in fifty ended in another state."}, "notes": ["A learned potential took the relaxation's first steps, and DFT finished it. No distortion of lower symmetry was looked for, except any that an order of spins or orbitals brings, so the crystal may be unstable against one.", "The hull is built from a list of measured and predicted phases of these elements, in the same method. Most of those were relaxed by a learned potential and then loosely by DFT, which in a few left the potential's cell as it was.", "In our tests the cohesive energies of 22 transition metals missed by 0.4 eV per atom on average, and a compound carries its elements' errors in proportion.", "The states at the Fermi level are averaged over about 0.1 eV.", "The formation energy is relative to ω-Ti (lower in r²SCAN than its usual form), ferromagnetic bcc Fe and fcc Al.", "r²SCAN puts the magnetic metals Cr, Fe and Co too low in energy beside many of their compounds, so one that has been made can seem unstable, most of all where that element is among its competing phases. In our tests, the formation energies of CoSb, Co₂P, Zr₂Co, HfCo₂, FeGe, FeSi and Cr₃Si lay about 0.1 to 0.2 eV per atom above measured ones, but those of Pt's alloys with Cr or Fe (CrPt₃, FePt, FePt₃ and Fe₃Pt) lay about as far below.", "r²SCAN can give a metal moments that are too large, or that the real one lacks, and can choose the wrong order."], "caution": "Some of these results are doubtful; see the notes after them.", "structure": {"cell": {"a": 4.178, "b": 9.861, "c": 4.163}, "sites": [["Ti", "4c", 0, 0.1023, 0.25], ["Fe", "4c", 0, 0.7583, 0.25], ["Al", "4c", 0, 0.4018, 0.25]], "relaxed_in": "r²SCAN", "before_relaxation": {"source": "a calculated one from the Alexandria database", "space_group": "Cmcm", "cell": {"a": 4.076, "b": 9.942, "c": 4.084}, "sites": [["Ti", "4c", 0, 0.1057, 0.25], ["Fe", "4c", 0, 0.7564, 0.25], ["Al", "4c", 0, 0.3995, 0.25]]}}, "values": {"formation_energy_eV_per_atom": -0.321, "energy_above_hull_meV_per_atom": 42, "cohesive_energy_eV_per_atom": 4.63, "band_gap_eV": 0.0, "states_at_fermi_level_per_eV_per_atom": 0.61, "unenhanced_sommerfeld_coefficient_mJ_per_K2_per_mol_of_atoms": 1.45, "density_g_per_cm3": 5.06, "volume_Å3_per_atom": 14.29, "magnetic_order": "ferrimagnetic", "kind_of_order_is_decided_in_this_method": false, "net_moment_μB_per_formula_unit": 1.33, "dimensions_of_bonding": 3, "is_polar": false, "nearest_neighbours_Å": {"Ti–Fe": 2.49, "Fe–Al": 2.52}, "neighbours": {"Ti": "4 Fe (2 at 2.49 and 2 at 2.59 Å), 7 Al (2 at 2.88 and 5 at 2.95 Å) and 2 Ti at 2.90 Å", "Fe": "4 Ti (2 at 2.49 and 2 at 2.59 Å), 4 Al (2 at 2.52 and 2 at 2.61 Å) and 4 Fe at 2.95 Å", "Al": "4 Fe (2 at 2.52 and 2 at 2.61 Å), 2 Al at 2.84 Å and 7 Ti (2 at 2.88 and 5 at 2.95 Å)"}, "lowest_mixture_of_other_formulas": [{"formula": "Ti2Fe3Al", "space_group": "P6_3/mmc", "share_of_atoms": 0.667, "formation_energy_eV_per_atom": -0.31, "structure_is_by_analogy": true}, {"formula": "TiAl2", "space_group": "I4_1/amd", "share_of_atoms": 0.333, "formation_energy_eV_per_atom": -0.471, "structure_is_from": "the Materials Project"}], "energy_above_that_mixture_meV_per_atom": 42}, "repeats": [{"of": "relaxation and ground state", "report": ["VASP relaxed TiFeAl again in r²SCAN, from our DFT code's structure but with its own starting spins, with VASP's own PAW files and energies of the elements. Our DFT code's values are in brackets.", "It has space group Cmcm, with a = 4.178 Å (4.178 Å), b = 9.856 Å (9.861 Å), c = 4.160 Å (4.163 Å), and no atom shifted by more than 0.003 Å within the cell.", "Formation energy: −0.322 eV per atom (−0.321).", "Volume: 14.28 Å³ per atom (14.29).", "Gap: 0.00 eV (0.00).", "Net moment: 1.33 μB per formula unit (1.33).", "Largest site moment: 2.24 μB (2.24).", "Magnetism: undecided, since the lowest states are too close to rank with confidence. One has opposed spins and no net moment, and the results here are for another, which is ferrimagnetic, with a net moment of 1.33 μB per formula unit (μ₀M = 0.362 T). The moments within atomic spheres, whose radii are about 0.4 of each atom's shortest bond and so grow with it, are Ti −0.63, Fe 2.24 μB.", "This is the lowest state found from 17 collinear starts. On the structure relaxed from parallel spins, rougher runs with fewer k-points give the states these energies in meV per Fe, by the share of Fe–Fe pairs that are opposed: parallel on Fe with Ti opposed, 0; none at 2.96 Å, none at 4.19 Å and half at 5.18 Å, +23; none at 2.96 Å, none at 4.19 Å and all at 5.18 Å, +31; half at 2.96 Å, all at 4.19 Å and half at 5.18 Å, +105; all at 2.96 Å, none at 4.19 Å and none at 5.18 Å (1.3 μB on Fe), +105. With each relaxed and with the full k-points, the best other state whose large spins aren't parallel (none at 2.96 Å, none at 4.19 Å and all at 5.18 Å) lies 1.2 meV per Fe higher. The list leaves out further states, from +109 up.", "The best other state, which lay at +31 meV per Fe in the rougher runs, has relaxed into a structure that differs from this one by a strain of up to 5.1% and shifts of up to 0.02 Å. A start with parallel spins that is relaxed from there reaches no clearly lower form."], "run_times": {"this_calculation": ["The learned potential PET-OMat, finite-difference Hessian to precondition DFT's relaxation, 7 runs: from 7 s (6 atoms) to 14 s (24 atoms) on 4 vCPUs (AMD EPYC), summing to 73 s."]}}], "notes_on_the_results": {"notes": ["Another structure of this formula, one from the Materials Project in space group Amm2, lies 18 meV per atom below the crystal. That structure has a formation energy of −0.339 eV per atom and 14.3 Å³ per atom, and is listed with 12 atoms in its primitive cell. On its own mesh of k-points, that structure's gap is zero in r²SCAN.", "The magnetic order is undecided, since the lowest states are too close to rank with confidence."]}, "run_times": {"relaxation_and_ground_state": ["The learned potential PET-OMat, first guess at the structure, which DFT may not use (6 atoms): 11 s on 4 vCPUs (AMD EPYC).", "Our DFT code, r²SCAN single point, 4 runs (6 atoms, spin-polarised): from 14 s (120 k-points) to 23 s (384 k-points, light settings) on 4 vCPUs (AMD EPYC), summing to 81 s.", "Our DFT code, r²SCAN relaxation, 6 runs (spin-polarised): from 14 s (6 atoms, 480 k-points, 7 steps) to 42 s (24 atoms, 128 k-points, 8 steps) on 16 vCPUs (AMD EPYC), summing to 2.3 min.", "Our DFT code, r²SCAN relaxation (6 atoms, 480 k-points, 8 steps): 18 s on 4 vCPUs (AMD EPYC).", "Our DFT code, r²SCAN single point, 14 runs: from 7 s (6 atoms, 420 k-points, light settings) to 25 s (6 atoms, 1,008 k-points, spin-polarised) on 4 vCPUs (AMD EPYC), summing to 3.2 min.", "Our DFT code, r²SCAN single point, 10 runs (spin-polarised): from 8 s (12 atoms, 240 k-points, light settings) to 40 s (24 atoms, 280 k-points) on 16 vCPUs (AMD EPYC), summing to 2.4 min.", "Our DFT code, r²SCAN single point with band energies (6 atoms, 1,120 k-points, bands at 393 k-points, spin-polarised): 14 s on 16 vCPUs (AMD EPYC).", "Together these used 99 vCPU-minutes."]}}